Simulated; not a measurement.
{"formula": "Ni4Al3Si", "space_group": "P4/mmm", "property": "plasma frequency and Fermi velocity", "method": {"name": "r²SCAN", "program": "The DFT code and BoltzTraP2 26.3.1", "known_error": "In our tests on 28 metals, its plasma frequencies missed the measured ones by 13% in the median and were mostly too high, most of all in the magnets Fe and FeSn, at 1.7 and 2.6 times the measured."}, "notes": ["BoltzTraP2 interpolated the bands from 540 irreducible k-points. The sums over the Fermi surface are at 300 K, without spin–orbit coupling. The plasma frequency is Drude's, unscreened. All electrons are taken to have one mean free path λ, which isn't calculated. Correlations that make electrons heavier are left out."], "structure": {"cell": {"a": 2.839, "c": 11.413}, "sites": [["Ni", "2g", 0, 0, 0.1277], ["Ni", "2g", 0, 0, 0.3873], ["Al", "1c", 0.5, 0.5, 0], ["Al", "2h", 0.5, 0.5, 0.2525], ["Si", "1d", 0.5, 0.5, 0.5]], "relaxed_in": "r²SCAN", "starting_structure": "a calculated one from the Alexandria database"}, "values": {"plasma_frequency_eV": 6.29, "rms_fermi_velocity_1e5_m_per_s": 7.17, "resistivity_times_mean_free_path_1e-16_ohm_m2": 9.12, "lowest_plasma_frequency_eV": 5.71, "highest_plasma_frequency_eV": 6.56, "resistivity_times_mean_free_path_along_best_axis_1e-16_ohm_m2": 8.41, "resistivity_times_mean_free_path_along_worst_axis_1e-16_ohm_m2": 11.0}, "ground_state": {"method": "r²SCAN", "program": "dft", "energy_above_hull_meV_per_atom": 25, "magnetic_order": "none"}, "notes_on_the_results": {"notes": ["The plasma frequency is 6.56 eV in the ab plane and 5.71 along c, with a root mean square of 6.29. On their own k-mesh, these sums have 0.34 states per eV and atom at the Fermi level.", "The resistivity times λ is 8.41 × 10⁻¹⁶ Ω m² in the ab plane and 11.0 along c, with a harmonic mean of 9.12.", "The remaining notes are on the crystal's structure and ground state.", "Another structure of this formula, one from our own calculations in space group R3, lies 25 meV per atom below the crystal."]}, "run_times": {"this_property": ["r²SCAN single point with band energies, 2 runs (8 atoms, 484 k-points): 11 s (bands at 90 k-points) and 15 s (bands at 207 k-points) on 4 vCPUs (AMD EPYC).", "r²SCAN single point with band energies, 3 runs (8 atoms, 484 k-points): from 7 s to 7 s (both of those: bands at 320 k-points) on 16 vCPUs (AMD EPYC), summing to 21 s.", "BoltzTraP2, band interpolation and Boltzmann transport, 3 runs (8 atoms, 4 bands): from 9 s (90 irreducible k-points) to 12 s (540 irreducible k-points) on 4 vCPUs (AMD EPYC), summing to 30 s.", "Together these used 9.3 vCPU-minutes."]}}